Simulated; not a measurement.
{"formula": "BaNd2PdO5", "space_group": "P4/mbm", "property": "quasiparticle band gap", "method": {"name": "G₀W₀ from r²SCAN, without phonons or spin–orbit coupling", "program": "our DFT code", "known_error": "In our tests on nine compounds of Fe, Co, Ni, Ru or Pt without moments, whose gaps are under 3 eV, G₀W₀ from r²SCAN missed the measured gap by 0.25 eV on average, and was usually too wide."}, "notes": ["The 4f electrons of Nd are held in the core, so this is the gap between the other bands, and any 4f level inside it is missed. There is no harder PAW file with that core, so every run has the usual one for Nd.", "Excitons absorb light below this gap: by some tens of meV in a covalent semiconductor, by up to several tenths of an eV in an oxide, and by 1 to 4 eV where molecular ions or separate groups, such as NO₂⁻ or VO₄³⁻, hold them.", "Our DFT code gives the quasiparticle levels, and our own scripts extrapolate them in plane waves and k-points and interpolate them onto a denser mesh of k-points.", "Coordinates of k are in the reciprocal axes of the conventional cell.", "The remaining notes are on the crystal's structure and ground state.", "Nd is calculated as trivalent, with its 4f electrons held in the core, so their moment and levels are left out. Its PAW file is pslibrary's, regenerated with an added f projector that was set by agreement with VASP."], "values": {"band_gap_eV": 4.2, "gap_type": "indirect, but nearly direct", "valence_top_at": "Z", "conduction_bottom_at": "near k = (0.29, 0.25, 0.5)", "least_direct_gap_eV": 4.26, "least_direct_gap_at": "near k = (0.29, 0.25, 0.5)", "numerical_error_eV": 0.09, "quasiparticle_weight_at_valence_top": 0.75, "quasiparticle_weight_at_conduction_bottom": 0.76, "gap_between_the_same_states_in_r²SCAN_eV": 2.7, "gap_between_the_same_states_with_bare_exchange_eV": 12.9}, "structure": {"cell": {"a": 6.763, "c": 5.92}, "sites": [["Ba", "2a", 0, 0, 0], ["Nd", "4h", 0.1725, 0.6725, 0.5], ["Pd", "2d", 0, 0.5, 0], ["O", "2b", 0, 0, 0.5], ["O", "8k", 0.3594, 0.8594, 0.25]], "relaxed_in": "r²SCAN", "starting_structure": "a measured one from the Crystallography Open Database"}, "ground_state": {"method": "r²SCAN", "program": "our DFT code", "energy_above_hull_meV_per_atom": 0, "band_gap_eV": 2.7, "magnetic_order_without_4f_moments": "none"}, "notes_on_the_results": {"notes": ["Other k-points, in another valley or along a flat band, lie so near an edge in energy that whether the gap is direct is too close to tell. Taken at face value, the valence band is 0.02 eV lower at a point near k = (0.21, 0.21, 0.34) than at Z, and the conduction band is 0.02 eV higher at R than at a point near k = (0.29, 0.25, 0.5).", "On 16 k-points, with the screening and the empty bands cut off at 100 eV, G₀W₀'s gap is an unconverged 4.21 eV. Extrapolating the mesh, from 8 and 16 points, changes that by 0.00 eV. Extrapolating the basis, by runs with harder PAW files and cutoffs of up to 260 eV on a coarser mesh, and by a remainder that is fitted to higher cutoffs in small cells, changes it by 0.00 eV. An edge lies between the mesh's points, where the correction is interpolated. The numerical error is about ±0.09 eV, mostly from interpolating between the mesh's k-points."]}, "run_times": {"this_property": ["Our DFT code, G₀W₀@r²SCAN quasiparticle energies with their ground state, 5 runs (18 atoms): from 13 s (2 k-points, 695 bands, 100 eV screening cutoff) to 62 s (16 k-points, 695 bands, 100 eV screening cutoff) on 4 vCPUs, summing to 3.8 min.", "Our DFT code, G₀W₀@r²SCAN quasiparticle energies with their ground state (18 atoms, 2 k-points, 2,657 bands, 260 eV screening cutoff): 46 s on 16 vCPUs (AMD EPYC).", "Our DFT code, r²SCAN single point with band energies (18 atoms, 36 k-points, bands at 2 k-points): 21 s on 4 vCPUs (Intel Xeon).", "Together these used 29 vCPU-minutes."]}}